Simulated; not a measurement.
{"formula": "EuMnO3", "space_group": "Pnma", "property": "relaxed structure and ground state", "method": {"name": "HSEsol", "program": "dft", "in_general": "The crystal is relaxed with density functional theory in a plane-wave PAW code, using HSEsol, a hybrid of PBEsol with a quarter of exact exchange at short range, with spin. DFT starts from a learned potential's guess (PET-MAD or PET-OMat) where that lies near the starting structure, and from the starting structure too where the guess goes far. A few collinear magnetic orders are tried wherever a moment survives, and the relaxation keeps the starting symmetry unless such an order lowers it. All this is at 0 K, for perfectly ordered crystals, without zero-point energy, spin–orbit coupling, a Hubbard U or long-range dispersion forces. Here r²SCAN relaxes each crystal first and searches its magnetic orders. HSEsol then relaxes it again on a coarser k-mesh, and its energy is corrected to the usual mesh by the change that r²SCAN shows between the two. In HSE06, where we tested it, that leaves an error of about 2 meV per atom in an insulator, and up to 20 in a metal. Where both functionals give a crystal no moments and a gap of over 0.15 eV, and r²SCAN shows that the coarser mesh displaces its structure, that is corrected in the same way.", "caveats": ["HSEsol keeps HSE06's screening length, which HSE06's authors chose partly by its agreement with 13 solids' measured band gaps, and this crystal may have been among them."]}, "notes": ["Eu's 4f electrons are in the valence. Functionals often place such levels poorly, and we haven't tested HSEsol on them."], "caution": "Some of these results are doubtful; see the notes after them.", "values": {"volume_Å3_per_atom": 11.36, "density_g_per_cm3": 7.45, "formation_energy_eV_per_atom": -2.614, "band_gap_eV": 1.58, "least_direct_gap_eV": 2.05, "magnetic_order": "ferrimagnetic", "net_spin_moment_μB_per_formula_unit": 2.0, "largest_atomic_spin_moment_μB": 5.87}, "structure": {"cell": {"a": 5.83, "b": 7.342, "c": 5.309}, "sites": [["Eu", "4c", 0.0771, 0.25, 0.4885], ["Mn", "4a", 0, 0, 0], ["O", "4c", 0.4679, 0.25, 0.5994], ["O", "8d", 0.1715, 0.547, 0.7063]], "relaxed_in": "HSEsol", "starting_structure": "a measured one from the Crystallography Open Database", "before_relaxation": {"space_group": "Pnma", "cell": {"a": 5.866, "b": 7.448, "c": 5.34}, "sites": [["Eu", "4c", 0.0759, 0.25, 0.4841], ["Mn", "4a", 0, 0, 0], ["O", "4c", 0.47, 0.25, 0.6], ["O", "8d", 0.1746, 0.5487, 0.7065]]}}, "measured": ["Measured at an unlisted temperature: a = 5.866 Å, b = 7.448 Å and c = 5.340 Å (Mori et al., Materials Letters 54, 238, 2002; COD 1531803). The relaxed volume is 2.6% smaller. In the measured cell, the relaxed fractional coordinates put every atom within 0.03 Å of its measured place."], "notes_on_the_results": {"notes": ["Relaxed EuMnO₃: space group Pnma, 20 atoms in the primitive cell, 11.36 Å³ per atom, 7.45 g/cm³", "Neighbours: Eu has 8 O at 2.28 to 2.57 Å [1 more O at 3.19 Å]. Mn has 6 O (2 at 1.88, 2 at 1.92 and 2 at 2.23 Å) [MnO₆ octahedron, uneven bonds, angles 86 to 94°]. O1 has 2 Mn at 1.92 Å (146° apart) and 2 Eu at 2.28 and 2.35 Å. O2 has 2 Mn at 1.88 and 2.23 Å and 3 Eu (1 at 2.32, 1 at 2.53 and 1 at 2.57 Å). The shortest Eu–Mn distance is 3.07 Å, Mn–Mn 3.67 Å and Eu–Eu 3.78 Å.", "DFT ends in this structure both from the starting structure and from a learned potential's guess. Those two relaxations were in r²SCAN, from whose result HSEsol went on.", "Formation energy: −2.614 eV per atom, from distorted bcc Eu (space group Cmme, antiferromagnetic in the lowest state that our search found in HSEsol), antiferromagnetic δ-Mn (space group Im-3m, not its usual form) and O₂ molecules.", "A moment of about 6 μB marks Eu as trivalent, or nearly so. The real trivalent ion has no moment in its ground state, since its orbital moment, which is left out here, cancels its spin. Functionals also tend to put its one empty majority-spin 4f level too low, which can make a gap far too narrow.", "Magnetism: ferrimagnetic, with a net moment of 2.00 μB per formula unit (μ₀M = 0.410 T). Spins are opposed in all of the Eu–Mn pairs at 3.07 Å and in all at 3.21 Å. The pairs of Mn spins that O bridges at over 140° are Mn–O–Mn at 3.67 Å (146°) and 3.94 Å (146°). The moments within atomic spheres, whose radii are about 0.4 of each atom's shortest bond and so grow with it, are Eu 5.87, Mn −3.26, O1 −0.04, O2 −0.09 μB. r²SCAN searched the magnetic orders from 43 collinear starts, and its best with opposed spins was then relaxed in HSEsol, as were parallel spins. In HSEsol it lies 13.5 meV per Eu or Mn atom below them. r²SCAN ranked the orders without a gap, which changes the couplings, so an order that wasn't tried in HSEsol may lie lower. In r²SCAN itself, the best order with opposed spins lies 4.2 meV per Eu or Mn atom below parallel spins.", "HSEsol began from r²SCAN's result, and ran on a coarser k-mesh. r²SCAN makes this crystal a metal, unlike HSEsol, so it can't correct the energy for that mesh, which may leave it off by a few meV per atom.", "r²SCAN had relaxed the crystal to 11.24 Å³ per atom.", "The first relaxation, in r²SCAN, ended with no gap, so HSEsol was also started from the starting structure. That start ended within 4 meV per atom of the first, which is too near to rank them on these k-meshes. The first one's result is given.", "Band gap (HSEsol): 1.58 eV, from the top of the valence bands at Γ in the minority spin to the bottom of the conduction bands at a point near k = (0.4, 0, 0.33) in the other. The least direct gap within one spin is 2.05 eV, at Γ. Here k is in the reciprocal axes of the conventional cell. On this structure r²SCAN has no gap."], "on_the_method": {"caveats": ["A moment of about 6 μB marks Eu as trivalent, or nearly so. The real trivalent ion has no moment in its ground state, since its orbital moment, which is left out here, cancels its spin. Functionals also tend to put its one empty majority-spin 4f level too low, which can make a gap far too narrow."]}}, "run_times": {"this_calculation": ["r²SCAN single point, 20 runs (20 atoms, spin-polarised): from 16 s to 74 s (both of those: 72 k-points, light settings) on 4 vCPUs, summing to 12 min.", "r²SCAN single point, 76 runs (spin-polarised): from 8 s (20 atoms, 72 k-points, light settings) to 2.4 min (20 atoms, 392 k-points) on 16 vCPUs, summing to 31 min.", "r²SCAN relaxation, 12 runs (20 atoms, spin-polarised): from 24 s (72 k-points, 4 steps) to 5.8 min (392 k-points, 6 steps) on 16 vCPUs, summing to 22 min.", "r²SCAN single point, 7 runs (spin-polarised, light settings): from 3.6 min (20 atoms, 90 k-points) to 13 min (40 atoms, 48 k-points) on 16 vCPUs, summing to 53 min.", "r²SCAN+U single point, 26 runs (20 atoms, spin-polarised): from 17 s (36 k-points) to 93 s (96 k-points, light settings) on 4 vCPUs, summing to 14 min.", "r²SCAN+U single point, 44 runs (spin-polarised): from 8 s to 1.7 min (both of those: 20 atoms, 72 k-points, light settings) on 16 vCPUs, summing to 18 min.", "r²SCAN+U search for the lowest filling of the orbitals, 4 runs (20 atoms, 18 k-points, spin-polarised, light settings): 50 s to 5.1 min each on 4 vCPUs, summing to 12 min.", "r²SCAN+U single point, 4 runs (20 atoms, 90 k-points, spin-polarised, light settings): 55 s to 2.5 min each on 16 vCPUs (AMD EPYC), summing to 6.6 min.", "HSEsol single point, 10 runs (20 atoms, 64 k-points, spin-polarised): 7.6 to 29 min each on 16 vCPUs (AMD EPYC), summing to 2.2 h.", "PBEsol+U single point, 18 runs (20 atoms, 18 k-points, spin-polarised): 9 to 30 s each on 4 vCPUs, summing to 5.4 min.", "PBEsol+U search for the lowest filling of the orbitals, 5 runs (20 atoms, 18 k-points, spin-polarised, light settings): 2.4 to 3.6 min each on 4 vCPUs, summing to 15 min.", "HSEsol relaxation, 7 runs (20 atoms, 64 k-points, spin-polarised): from 15 min (2 steps) to 2.5 h (12 steps) on 16 vCPUs, summing to 6.9 h.", "r²SCAN single point with band energies, 2 runs (20 atoms, 420 k-points, spin-polarised): 75 s (bands at 14 k-points) and 2.3 min (bands at 180 k-points) on 16 vCPUs (AMD EPYC).", "HSEsol single point with band energies (20 atoms, 90 k-points, bands at 8 k-points, spin-polarised): 35 min on 16 vCPUs (Intel Xeon).", "Together these used 193 vCPU-hours."]}}